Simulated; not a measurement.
{"material": "amorphous Sn₆₄Ga₂₇Zn₉ oxide", "nominal_atomic_percent": {"Ga": 9.73, "O": 63.96, "Sn": 23.06, "Zn": 3.24}, "how_its_cells_were_made": "The learned potential PET-MAD-S 1.6 cooled 6 melts of about 101 atoms (starting temperature 3300 to 3800 K) at 73 to 84 K/ps, with its pressure corrected to DFT's, to 45% of their starting temperature, and then to 300 K in a few ps. VASP, in r²SCAN+rVV10 without spin, then relaxed each glass's atoms and volume at 0 K. Springs kept the hot anions from pairing. So fast a quench leaves more disorder than a real glass has, and the composition may really crystallise or unmix.", "cell": "Number 4 of 6. One cell's values scatter about the glass's.", "atoms_in_the_cell": {"Ga": 10, "O": 65, "Sn": 23, "Zn": 4}, "structure": {"method": "A learned potential's quench, last relaxed in r²SCAN+rVV10 by our DFT code.", "cubic_cell_side_angstrom": 10.859, "positions_angstrom": {"Ga": [[2.99, 10.77, 8.85], [3.03, 3.39, 5.78], [3.93, 1.39, 3.05], [9.33, 5.86, 2.4], [6.92, 7.07, 1.89], [1.22, 5.15, 1.98], [2.12, 8.1, 7.43], [0.06, 8.31, 1.86], [5.36, 9.05, 6.6], [3.44, 3.39, 1.0]], "O": [[7.42, 9.02, 2.11], [0.38, 3.56, 9.88], [5.57, 0.9, 3.82], [4.03, 3.02, 4.11], [1.86, 1.8, 6.1], [0.46, 9.03, 0.0], [4.99, 4.19, 1.69], [4.16, 1.31, 9.15], [9.37, 3.74, 4.78], [8.73, 9.86, 10.54], [10.51, 5.96, 8.77], [4.08, 1.64, 1.22], [0.73, 9.63, 5.2], [6.78, 10.48, 6.63], [0.37, 8.77, 8.16], [2.35, 6.93, 8.94], [8.12, 6.78, 3.43], [5.42, 6.58, 2.95], [9.06, 8.63, 5.7], [7.07, 0.98, 9.13], [5.78, 3.09, 10.24], [6.71, 7.41, 0.03], [1.33, 6.02, 0.33], [3.31, 9.36, 9.95], [4.59, 2.66, 6.77], [7.98, 3.74, 8.12], [7.1, 1.47, 1.15], [3.18, 4.11, 10.2], [1.38, 0.63, 9.28], [10.09, 9.8, 2.55], [6.36, 5.29, 5.3], [2.44, 0.59, 3.61], [2.86, 7.83, 4.51], [8.68, 3.43, 10.65], [9.34, 0.15, 8.05], [10.32, 4.39, 1.98], [8.89, 6.06, 6.34], [5.17, 5.12, 8.37], [3.94, 7.8, 6.96], [7.72, 5.42, 1.33], [9.5, 1.7, 2.17], [7.31, 2.33, 5.65], [8.58, 8.2, 8.57], [2.48, 9.95, 7.3], [4.36, 10.58, 5.83], [9.99, 1.19, 4.88], [1.88, 8.27, 1.87], [3.97, 7.31, 0.6], [10.37, 2.63, 7.55], [2.4, 3.84, 7.83], [2.79, 5.61, 2.92], [5.83, 10.18, 0.4], [0.25, 6.48, 3.23], [1.37, 4.19, 5.1], [6.14, 8.6, 4.81], [8.01, 0.11, 3.66], [9.98, 1.22, 10.43], [1.01, 6.91, 6.44], [5.7, 9.29, 8.62], [9.63, 7.22, 1.14], [6.48, 7.42, 6.94], [4.41, 9.42, 2.56], [7.03, 3.47, 3.08], [1.67, 3.31, 1.59], [3.68, 5.22, 5.47]], "Sn": [[8.37, 2.19, 3.9], [0.05, 2.78, 5.66], [9.82, 10.09, 4.55], [1.75, 6.2, 4.7], [10.63, 10.27, 9.47], [8.52, 10.79, 1.48], [1.52, 5.13, 9.35], [8.79, 2.06, 8.86], [5.23, 4.63, 3.66], [6.12, 9.89, 3.33], [7.6, 9.99, 8.43], [6.95, 3.62, 1.01], [10.02, 7.39, 7.33], [5.17, 8.55, 10.42], [7.6, 7.2, 5.28], [2.12, 7.88, 10.74], [10.54, 2.81, 0.77], [4.98, 6.1, 6.73], [5.58, 1.12, 10.65], [3.63, 7.61, 2.69], [4.35, 3.39, 8.72], [2.34, 10.72, 5.41], [5.73, 1.21, 5.9]], "Zn": [[1.2, 2.33, 8.45], [9.14, 4.8, 9.25], [7.99, 4.21, 6.24], [8.6, 7.82, 10.5]]}}, "density": {"method": "The volume that VASP's r²SCAN+rVV10 gave after the learned potential's quench.", "known_error": "It was 4% from the measured density (root mean square) in 45 oxide glasses and dense films.", "g_per_cm3": 6.13}, "thermal_conductivity": {"method": "Calculated by the harmonic theory of Allen and Feldman, in r²SCAN+rVV10 without spin, by our plane-wave PAW DFT code. That relaxed the cell's atoms again at its volume, to 0.003 eV/Å, and found its force constants by perturbation theory, at 500 eV and Γ. They were interpolated to 4×4×4 wavevectors, with the long-ranged forces of the Born charges. A mode's diffusivity sums its couplings to the others by the heat flux, and we gave that sum's delta function a Gaussian's standard deviation of 1.1 meV, which is four spacings of the lower half of the modes. The modes have Bose–Einstein statistics, and the structure is frozen at every temperature. Anharmonicity, the long free paths of sound waves, any electrons' heat and a film's interfaces are left out.", "known_error": "It usually reads low, and it failed its check on films. For about 55 bulk oxide glasses at room temperature, it gave a median 0.8 of the measured value, and 0.65 to 1.1 for eight in ten. About a quarter of those were measured as diffusivities, which we multiplied by our own heat capacities. For 19 oxide and nitride films the median was 0.8 too, but that range was 0.5 to 1.6, and it predicted the changes between one laboratory's films no better than assuming none. In–Zn and In–Ga–Zn oxides read 0.45 to 0.75, and no oxide of Hf or Zr could be checked. Other temperatures are nearly unchecked, and the cold values can be much lower still, as Si₃N₄'s was at 100 K.", "at_300_k_w_per_m_k": 0.802, "along_x_y_and_z_at_300_k_w_per_m_k": [0.86, 0.803, 0.743], "by_temperature_w_per_m_k": {"100 K": 0.43, "150 K": 0.577, "200 K": 0.679, "250 K": 0.751, "300 K": 0.802, "400 K": 0.865, "500 K": 0.899, "600 K": 0.92}}, "dielectric_response": {"method": "Perturbation theory in r²SCAN+rVV10 by our DFT code, on a shifted 2×2×2 mesh, with the ions' part from the harmonic modes at Γ. One soft mode can dominate that part in a cell.", "known_error": "These weren't themselves checked against measurements. In 356 oxide cells both constants were a median 2% above those of a method in VASP, whose static constant erred by about 25% against measured oxides. That one was 1.6 to 1.8 times too high for five of nine films with much La or Zr, and only 0.4 to 0.6 of the four highest measured constants, those of Nb₂O₅, SrTa₂O₆, LaLuO₃ and a bismuth borate.", "electronic_dielectric_constant": 4.11, "static_dielectric_constant": 14.8, "mean_born_charges_e": {"Ga": 3.11, "O": -2.04, "Sn": 4.05, "Zn": 2.14}}, "run_times": ["r²SCAN+rVV10 relaxation, perturbation theory with a field and Allen–Feldman sums in our DFT code (102 atoms): 706 s on 16 vCPUs (AMD EPYC)."]}